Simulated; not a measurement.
{"formula": "HfZnGe", "space_group": "I4/mmm", "property": "relaxed structure and formation energy", "method": {"name": "r²SCAN", "program": "dft", "known_error": "On alloys and other crystals with few anions or none in our tests, it missed measured formation enthalpies by 0.05 eV per atom and volumes by 1.5% on average. Its competing phases and elements may have used one too. Put on one zero, their energies agreed within 0.13 meV per atom in nine of ten, but about one magnetic run in fifty ended in another state."}, "notes": ["A learned potential took the relaxation's first steps, and DFT finished it. No distortion of lower symmetry was looked for, except any that an order of spins or orbitals brings, so the crystal may be unstable against one.", "The values with spin–orbit coupling rest on a further run, with no atom moved. All the others leave it out.", "The hull is built from a list of measured and predicted phases of these elements, in the same method. Most of those were relaxed by a learned potential and then loosely by DFT, which in a few left the potential's cell as it was.", "In our tests the cohesive energies of 22 transition metals missed by 0.4 eV per atom on average, and a compound carries its elements' errors in proportion.", "The states at the Fermi level are averaged over about 0.1 eV.", "The formation energy is relative to hcp Hf, hcp Zn and diamond Ge.", "Our list of phases has no other structure of this formula, so none was compared."], "values": {"formation_energy_eV_per_atom": -0.463, "energy_above_hull_meV_per_atom": 0, "cohesive_energy_eV_per_atom": 4.37, "band_gap_eV": 0.0, "states_at_fermi_level_per_eV_per_atom": 0.33, "unenhanced_sommerfeld_coefficient_mJ_per_K2_per_mol_of_atoms": 0.77, "density_g_per_cm3": 10.36, "volume_Å3_per_atom": 16.92, "magnetic_order": "none", "formation_energy_with_spin_orbit_eV_per_atom": -0.462, "band_gap_with_spin_orbit_eV": 0.0, "states_at_fermi_level_with_spin_orbit_per_eV_per_atom": 0.34, "dimensions_of_bonding": 3, "is_polar": false, "nearest_neighbours_Å": {"Hf–Ge": 2.67, "Zn–Zn": 2.73}, "neighbours": {"Hf": "5 Ge (1 at 2.67 and 4 at 2.74 Å), 4 Zn at 2.95 Å and 4 Hf at 3.61 Å", "Zn": "4 Zn at 2.73 Å, 4 Ge at 2.73 Å and 4 Hf at 2.95 Å [cuboctahedron]", "Ge": "5 Hf (1 at 2.67 and 4 at 2.74 Å) and 4 Zn at 2.73 Å"}, "shortest_distances_of_other_pairs_Å": {"Ge–Ge": 3.85}, "lowest_mixture_of_other_formulas": [{"formula": "Hf5Zn39", "space_group": "C2/m", "share_of_atoms": 0.376, "formation_energy_eV_per_atom": -0.155, "structure_is_by_analogy": true}, {"formula": "Hf5Ge4", "space_group": "Pnma", "share_of_atoms": 0.372, "formation_energy_eV_per_atom": -0.763, "structure_is_from": "the Materials Project"}, {"formula": "HfGe2", "space_group": "Cmcm", "share_of_atoms": 0.252, "formation_energy_eV_per_atom": -0.479, "structure_is_from": "the Materials Project"}], "energy_above_that_mixture_meV_per_atom": 0}, "structure": {"cell": {"a": 3.855, "c": 13.664}, "sites": [["Hf", "4e", 0, 0, 0.1634], ["Zn", "4c", 0, 0.5, 0], ["Ge", "4e", 0, 0, 0.3589]], "relaxed_in": "r²SCAN", "before_relaxation": {"source": "a guess, made by putting other elements into another crystal's structure, and relaxing or resizing it with learned potentials", "space_group": "I4/mmm", "cell": {"a": 3.829, "c": 13.68}, "sites": [["Hf", "4e", 0, 0, 0.1658], ["Zn", "4c", 0, 0.5, 0], ["Ge", "4e", 0, 0, 0.3622]]}}, "notes_on_the_results": {"notes": ["The relaxed crystal is itself among the listed phases, one built by analogy with a form of HfCuGe.", "No lower state came from starting with parallel spins."]}, "run_times": {"relaxation_and_ground_state": ["The learned potential PET-MAD, first guess at the structure, which DFT may not use (6 atoms): 16 s on 4 vCPUs (Intel Xeon).", "r²SCAN single point, 5 runs (6 atoms): from 8 s (400 k-points, spin-polarised, light settings) to 12 s (972 k-points) on 4 vCPUs (AMD EPYC), summing to 50 s.", "r²SCAN relaxation (6 atoms, 400 k-points, 6 steps): 12 s on 4 vCPUs (AMD EPYC).", "r²SCAN single point with band energies (6 atoms, 400 k-points, bands at 210 k-points): 19 s on 4 vCPUs (AMD EPYC).", "r²SCAN single point with density of states (6 atoms, 243 k-points, 1,944-point k-mesh for the density of states): 16 s on 4 vCPUs (AMD EPYC).", "r²SCAN+SOC single point with density of states (6 atoms, 243 k-points, 1,944-point k-mesh for the density of states): 26 s on 16 vCPUs (AMD EPYC).", "Together these used 14 vCPU-minutes."]}}